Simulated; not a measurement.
{"formula": "LuTaO4", "space_group": "C2/c", "property": "point defect", "of": {"defect": "interstitial H"}, "method": {"name": "DD-RSH-CAM supercell at one k-point, with the atoms held where r²SCAN left them after a search in PBEsol, and corrected for its size", "program": "VASP 6.6.1, with our DFT code for the band gap and the permittivities, and pydefect 0.10.1 for the correction", "known_error": "Hydrogen's levels were 0.13 eV from measured ones on average in eight semiconductors, though in wide gaps it came out deep where a shallow state is also seen."}, "notes": ["Charges from +1 to −1 were calculated, in a supercell of 60 atoms whose images lie 9.7 Å apart. There, at one mean-value k-point, away from Γ, VASP relaxed twelve defect structures with PBEsol, and then, with r²SCAN, the best at each charge that the defect held. A relaxation stops, often at its first step in the second functional, once it is predicted to gain under 4 meV more in the first or 8 meV in the second, and that gain is counted. One that runs out of steps may have up to 50 meV left. The size correction (after Kumagai and Oba) uses a static permittivity of 14 to 29 by axis.", "Only its likeliest places were calculated, so a lower one may have been missed. Only the nearest neighbours are listed, so longer bonds may be left out.", "The remaining notes are on the crystal's structure and ground state.", "In a wide-gap oxide of Ti, V, Nb, Ta, Mo or W, the gap in r²SCAN is typically 0 to 15% below the measured edge of absorption, by our tests."], "caution": "Some of these results are doubtful; see the notes after them.", "structure": {"cell": {"a": 6.918, "b": 10.831, "c": 5.025, "beta": 131.04}, "sites": [["Lu", "4e", 0, 0.1314, 0.25], ["Ta", "4e", 0, 0.6033, 0.25], ["O", "8f", 0.1612, 0.2887, 0.6608], ["O", "8f", 0.246, 0.4684, 0.2173]], "relaxed_in": "r²SCAN", "starting_structure": "a calculated one from the Materials Project"}, "values": {"host_band_gap_eV": 6.93, "stable_charges": [1, -1], "transition_levels": [{"charges": "+1/-1", "above_valence_band_eV": 4.95, "below_conduction_band_eV": 1.99}]}, "ground_state": {"method": "r²SCAN", "program": "our DFT code", "energy_above_hull_meV_per_atom": 0, "magnetic_order": "none"}, "notes_on_the_results": {"notes": ["VASP then ran DD-RSH-CAM on four of the defect's structures and on the perfect cell, with the atoms held. Those are the states that were stable in r²SCAN or might become so, and the hybrid hasn't tested any other charge. The valence-band top is the perfect cell's highest level, moved by r²SCAN's step from its k-point to the true top, and the gap of 6.9 eV is DD-RSH-CAM's by our DFT code. These values leave out spin–orbit coupling, which narrows the ground state's gap by 0.05 eV. DD-RSH-CAM's share of exact exchange falls from 100% at short range to 23% at long range, which is the inverse of the crystal's electronic permittivity, and is half way between at 0.3 Å. Where a band edge is made of d levels whose shell isn't full, DD-RSH-CAM's gap can be far too wide: by 1 to 3 eV in the monoxides from MnO to NiO (Liu et al., 2020, J. Phys.: Condens. Matter 32, 015502). In our tests it is 0.7 eV too wide in TiO₂, whose shell is empty, and in LiCoO₂, whose cobalt has no moment, it is 6.5 eV where HSE06 gives 4.2.", "As the Fermi level rises through the gap, the defect's charge goes from +1 to −1. (+1/−1) lies 4.95 eV above the valence-band top and 1.99 eV below the conduction-band bottom. It takes more than one electron at once (negative U), and there the charge 0 lies 0.56 eV higher.", "Counting from the valence-band top, the study from r²SCAN's energies, in HSE06's gap of 5.7 eV, has (+1/−1) at 4.03 eV. That puts (+1/−1) 1.69 eV below HSE06's conduction-band bottom.", "At a charge of +1, it has 1 O at 1.01 Å. At a charge of −1, it has 1 Ta at 1.82 Å, 2 O at 2.10 to 2.14 Å and 1 Lu at 2.12 Å.", "Another form of this crystal is 3 meV per atom lower, so this one may be unstable to a distortion that this supercell can't hold."]}, "run_times": {"this_property": ["Our DFT code, r²SCAN DFPT permittivity and Born charges with their ground state (12 atoms, 75 k-points, further k-points of its own for the field's response): 12 s on 16 vCPUs (AMD EPYC).", "Our DFT code, RPA@r²SCAN dielectric matrix at one q-point with its ground state (12 atoms, 4 k-points, 1,274 empty bands, 150 eV screening cutoff): 20 s on 16 vCPUs (AMD EPYC).", "Our DFT code, DD-RSH-CAM single point (12 atoms, 45 k-points): 33 s on 16 vCPUs (AMD EPYC).", "Our DFT code, DD-RSH-CAM's screened stand-in single point with band energies (12 atoms, 45 k-points, bands at 4 k-points): 87 s on 16 vCPUs (AMD EPYC).", "Our DFT code, r²SCAN single point (12 atoms, 75 k-points): 8 s on 4 vCPUs (AMD EPYC).", "Our DFT code, HSE06 single point with band energies (12 atoms, 45 k-points, bands at 4 k-points): 45 s on 16 vCPUs (AMD EPYC).", "Our DFT code, r²SCAN single point with band energies (12 atoms, 147 k-points, bands at 4 k-points): 12 s on 4 vCPUs (AMD EPYC).", "Our DFT code, r²SCAN DFPT Γ-point phonons, permittivity and Born charges with their ground state (12 atoms, 75 k-points, further k-points of its own for the field's response): 20 s on 16 vCPUs (AMD EPYC).", "pydefect, finite-size charge corrections, 18 runs: 2 to 3 s each on 4 vCPUs (AMD EPYC), summing to 50 s.", "Its runs, timed or not, include those on the perfect crystal, and the semilocal search for the defect's structures."]}}